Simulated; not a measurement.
{"formula": "Tl2HfI5Br", "space_group": "I4mm", "property": "spin–orbit splittings at the band edges", "method": {"name": "r²SCAN with spin–orbit coupling", "program": "dft", "known_error": "In our tests on 11 semiconductors with no atom heavier than tellurium, r²SCAN's split-off energies were typically 5% under the measured ones (in Carrier and Wei, arXiv:cond-mat/0403409), while its gaps are usually too narrow, and its spin splittings have had only one test against measurement (Sakano et al., arXiv:1205.3005)."}, "notes": ["The bands, and so the gap, were made self-consistent with spin–orbit coupling, with no atom moved.", "The remaining notes are on the crystal's structure and ground state.", "The gap of a halide in r²SCAN+rVV10 is typically 25 to 35% too narrow, by our tests.", "With spin–orbit coupling a gap in r²SCAN+rVV10 is usually too narrow, so it needn't be nearer the real one than the gap without."], "caution": "Some of these results are doubtful; see the notes after them.", "values": {"r²SCAN_gap_without_the_coupling_eV": 2.08, "r²SCAN_gap_with_the_coupling_eV": 1.88, "valence_top_at": "Γ", "conduction_bottom_at": "Γ", "valence_spin_splitting_meV": 0, "valence_spin_splitting_coefficient_α_eV_Å": 0.06, "conduction_spin_splitting_meV": 0, "conduction_spin_splitting_coefficient_α_eV_Å": "under 0.05"}, "structure": {"cell": {"a": 8.025, "c": 10.86}, "sites": [["Tl", "4b", 0, 0.5, 0], ["Hf", "2a", 0, 0, 0.2154], ["I", "2a", 0, 0, 0.9564], ["I", "8c", 0.2502, 0.2502, 0.2078], ["Br", "2a", 0, 0, 0.4513]], "relaxed_in": "r²SCAN+rVV10", "starting_structure": "a calculated one from the Alexandria database"}, "ground_state": {"method": "r²SCAN+rVV10", "program": "dft", "energy_above_hull_meV_per_atom": 44, "magnetic_order": "none"}, "notes_on_the_results": {"notes": ["Without the coupling, the conduction edge at Γ has three levels within 209 meV. With it, the second pair of levels there lies 168 meV higher than the first, and the third 297 meV higher. The closest fit to one threefold level has a split-off energy of 159 meV, with the reverse of the coupling's sign in p orbitals. That doesn't count as a value, since unrelated levels can fit an energy so far under their spread by chance.", "Without the coupling, the valence edge isn't a threefold level that lies clear of the other bands, so it gets no split-off energy.", "Spins at the valence edge: the band's two branches lie within 1 meV of each other. Near Γ they part by 2αk, with a linear coefficient α of 0.06 eV Å across [0 0 1] and next to nothing along it. The two branches carry next to no spin.", "Spins at the conduction edge: the band's two branches lie within 1 meV of each other. Near Γ they have no splitting that is linear in k, or one with a coefficient under 0.05 eV Å. The fit gives about 0.045, which is too small to be resolved here.", "The remaining notes are on the crystal's structure and ground state.", "The crystal's relaxation moved far from the starting structure."]}, "run_times": {"this_property": ["r²SCAN single point, 2 runs (9 atoms): 11 s (3×3×3 k-mesh) and 19 s (5×5×5 k-mesh) on 4 vCPUs (Intel Xeon).", "r²SCAN single point with band energies, 4 runs (9 atoms, 3×3×3 k-mesh): from 12 s (bands at 5 k-points) to 22 s (bands at 30 k-points) on 4 vCPUs (Intel Xeon), summing to 63 s.", "r²SCAN+SOC single point with band energies (9 atoms, 3×3×3 k-mesh, with a search for the band edges over many further k-points): 18 s on 16 vCPUs (AMD EPYC).", "Together these used 11 vCPU-minutes."]}}